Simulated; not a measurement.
{"formula": "MgGa12Al7", "space_group": "R-3", "property": "electric field gradients and quadrupole couplings", "method": {"name": "r²SCAN", "program": "dft", "known_error": "In our tests on 74 crystals, 83 quadrupole couplings of various elements lay typically 10% from the measured ones, and within 25% four times in five, though small ones can be far off."}, "notes": ["The gradients are for atoms at rest. Vzz is the tensor's principal value of largest size. A coupling is the size of eQVzz/h, for the isotope's tabulated quadrupole moment Q (Stone, IAEA, INDC(NDS)-0833, 2021). A site's number counts its element's sites in the structure's order."], "caution": "Some of these results are doubtful; see the notes after them.", "values": {"sites": {"Mg": {"Vzz_1e21_V_per_m2": -0.53, "asymmetry": 0.0, "isotope": "25Mg", "quadrupole_coupling_size_MHz": 2.57, "highest_NQR_line_MHz": 0.771}, "Ga1": {"Vzz_1e21_V_per_m2": -4.36, "asymmetry": 0.48, "isotope": "69Ga", "quadrupole_coupling_size_MHz": 18.0, "highest_NQR_line_MHz": 9.36}, "Ga2": {"Vzz_1e21_V_per_m2": -5.1, "asymmetry": 0.32, "isotope": "69Ga", "quadrupole_coupling_size_MHz": 21.1, "highest_NQR_line_MHz": 10.7}, "Al1": {"Vzz_1e21_V_per_m2": -0.19, "asymmetry": 0.0, "Vzz_axis": "along c", "isotope": "27Al", "quadrupole_coupling_size_MHz": 0.685, "highest_NQR_line_MHz": 0.206}, "Al2": {"Vzz_1e21_V_per_m2": 1.08, "asymmetry": 0.6, "Vzz_axis": "towards a neighbouring Ga", "isotope": "27Al", "quadrupole_coupling_size_MHz": 3.84, "highest_NQR_line_MHz": 1.08}}}, "structure": {"cell": {"a": 11.559, "c": 9.378}, "sites": [["Mg", "3a", 0, 0, 0], ["Ga", "18f", 0.0452, 0.2542, 0.4256], ["Ga", "18f", 0.0568, 0.5493, 0.6588], ["Al", "3b", 0, 0, 0.5], ["Al", "18f", 0.0075, 0.1461, 0.7477]], "relaxed_in": "r²SCAN", "starting_structure": "a calculated one from the Alexandria database"}, "ground_state": {"method": "r²SCAN", "program": "dft", "energy_above_hull_meV_per_atom": 123, "magnetic_order": "none"}, "notes_on_the_results": {"notes": ["By Löwdin's projections, Al1's p orbital along the axis of Vzz holds 0.65 electrons, and the two across it 0.65 each on average; Al2's p orbital along the axis of Vzz holds 0.62 electrons, and the two across it 0.70 each on average. These counts move charge from anions to cations, so they compare only between sites with like neighbours, and to about 0.03 electron. In our tests an imbalance of under 0.2 electron followed the gradient poorly.", "At Mg, Ga1 and Ga2, a coarser mesh of k-points may change the gradient by up to a quarter, or by 0.04 × 10²¹ V/m² where it is small.", "The remaining notes are on the crystal's structure and ground state.", "Started from a learned potential's guess instead, DFT relaxes the crystal into another form, with space group R-3 and 18.31 Å³ per atom, which is 4 meV per atom lower."]}, "run_times": {"this_property": ["r²SCAN single point with electric field gradients, 2 runs (20 atoms): 16 s (7×7×7 k-mesh) and 58 s (686 k-points) on 16 vCPUs (Intel Xeon).", "r²SCAN single point (20 atoms, 7×7×7 k-mesh): 35 s on 16 vCPUs (Intel Xeon).", "Together these used 29 vCPU-minutes."]}}